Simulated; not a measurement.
{"formula": "LaY3", "space_group": "Cmcm", "property": "magnetic moments under pressure", "method": {"name": "r²SCAN, from cells of slightly less and more volume with the shape and atoms relaxed, at 0 K", "program": "dft", "known_error": "In our tests of r²SCAN on three strongly magnetic metals, the net moment's fall with pressure was within 12% of the measured one in two of them, but three times too small in YFe₂, and in 29 crystals whose d ln m/d ln V was 1 or more, another meta-GGA found no magnetic order in half, and typically differed by a factor of two in the rest."}, "caution": "The crystal's structure or ground state is in some doubt; see the notes after the results.", "values": {"log_moment_slope_with_log_volume": 1.73, "hydrostatic_bulk_modulus_GPa": 34.5}, "structure": {"cell": {"a": 7.385, "b": 12.817, "c": 5.911}, "sites": [["La", "4c", 0, 0.0836, 0.25], ["Y", "4c", 0, 0.584, 0.25], ["Y", "8g", 0.2513, 0.8314, 0.25]], "relaxed_in": "r²SCAN", "starting_structure": "a calculated one from the Alexandria database"}, "ground_state": {"method": "r²SCAN", "program": "dft", "energy_above_hull_meV_per_atom": 26, "magnetic_order": "ferromagnetic", "kind_of_order_is_decided_in_this_method": false}, "notes_on_the_results": {"notes": ["With 2% less and more volume (steps of 0.02 in ln V), and the shape and atoms relaxed, in the same magnetic order, the pressure changes by +0.71 and −0.67 GPa, which is a bulk modulus of 34.5 GPa. Each 1% of volume changes a by 0.31%, b by 0.33% and c by 0.36%.", "The integral of the spin density's size, which is 0.59 μB per atom, changes by −3.41% when squeezed and by +3.51% when stretched, so d ln m/d ln V is 1.73. The net moment changes by −0.078 and +0.081 μB per formula unit.", "The remaining notes are on the crystal's structure and ground state.", "The magnetic order is undecided, since the lowest states are too close to rank with confidence. DFT often gives a metal weak moments that the real one lacks, so this one's may not be real."]}, "run_times": {"this_property": ["r²SCAN relaxation in a fixed cell, 8 runs (8 atoms, 336 k-points, spin-polarised): from 17 s (2 steps) to 93 s (4 steps) on 16 vCPUs, summing to 6.1 min."]}}